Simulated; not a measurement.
{"formula": "Sr2GaSbS5", "space_group": "Cmc2_1", "property": "piezoelectric response", "method": {"name": "r²SCAN, from the Berry phases and stresses of strained cells, the Born charges and the vibrations at Γ, at 0 K", "program": "dft", "known_error": "In our tests of r²SCAN on three crystals like wurtzite, d₃₃ was 2 to 20% from the measured one, and a soft crystal's coefficients, or those whose electrons' and atoms' parts largely cancel, can be much further off."}, "notes": ["The values leave out spin–orbit coupling.", "The remaining notes are on the crystal's structure and ground state.", "The gap in r²SCAN is typically 20 to 30% too narrow, by our tests."], "caution": "Some of these results are doubtful; see the notes after them.", "structure": {"cell": {"a": 3.949, "b": 17.59, "c": 12.548}, "sites": [["Sr", "4a", 0, 0.1132, 0], ["Sr", "4a", 0, 0.1268, 0.3528], ["Ga", "4a", 0, 0.452, 0.2653], ["Sb", "4a", 0, 0.202, 0.6461], ["S", "4a", 0, 0.0153, 0.6749], ["S", "4a", 0, 0.2858, 0.0006], ["S", "4a", 0, 0.3249, 0.3078], ["S", "4a", 0, 0.3405, 0.6745], ["S", "4a", 0, 0.4917, 0.9253]], "relaxed_in": "r²SCAN", "starting_structure": "a calculated one from the Alexandria database"}, "values": {"largest_longitudinal_e_C_per_m2": null, "largest_longitudinal_d_pC_per_N": null, "largest_shear_d_pC_per_N": null, "size_of_hydrostatic_d_pC_per_N": null, "largest_longitudinal_g_mV_m_per_N": null, "largest_thickness_coupling_k2_percent": null, "largest_shear_thickness_coupling_k2_percent": null, "largest_clamped_film_e31f_C_per_m2": null, "largest_harvesting_figure_GPa": null, "e_C_per_m2": null, "d_pC_per_N": null}, "ground_state": {"method": "r²SCAN", "program": "dft", "energy_above_hull_meV_per_atom": 31, "magnetic_order": "none"}, "notes_on_the_results": {"notes": ["No reliable coefficients were found. A vibration at Γ is imaginary, at 42i cm⁻¹, so in r²SCAN the crystal would distort, unless zero-point motion or heat holds it. The response to a strain is given only at a minimum. That vibration's kinetic energy is 59% Sb and 36% S. Moving the atoms along the vibration at 42i cm⁻¹ would lower the space group to Cc."]}, "run_times": {"this_property": ["r²SCAN DFPT Γ-point phonons, permittivity and Born charges with their ground state (18 atoms, 40 k-points, further k-points of its own for the field's response): 2.4 min on 16 vCPUs (Intel Xeon)."]}}